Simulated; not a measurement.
{"formula": "Sc6Zr2O", "space_group": "C2/m", "property": "Bader charges", "method": {"name": "r²SCAN, with Bader's analysis of the density", "program": "our DFT code", "known_error": "In our tests on over 100 crystals, our DFT code's and VASP's mean charges of an element differed by 0.01 e in the median, and by about 0.3 e at most, in perchlorates, where our DFT code's match a calculation with all the electrons."}, "notes": ["A Bader charge is not an oxidation state: in a salt it's usually smaller, and in an alloy it also counts how the atoms share the space.", "Our own script averages the atoms' charges, and gives any maximum of the density on a bond between two like atoms of a non-metal or metalloid to those atoms.", "Electrons between the atoms, as in an electride, count as an atom's unless the density has a maximum there."], "caution": "Some of these results are doubtful; see the notes after them.", "values": {"mean_charges_e": {"Sc": null, "Zr": -1.37, "O": -1.57}, "mean_basin_volumes_Å3": {"Sc": 16.9, "Zr": 36.3, "O": 12.5}, "electrons_outside_the_atoms_per_formula_unit": null}, "structure": {"cell": {"a": 11.775, "b": 3.207, "c": 10.168, "beta": 90.94}, "sites": [["Sc", "4i", 0.1676, 0, 0.1257], ["Sc", "4i", 0.4378, 0, 0.6221], ["Sc", "4i", 0.4341, 0, 0.1256], ["Zr", "4i", 0.1765, 0, 0.6227], ["O", "2a", 0, 0, 0]], "relaxed_in": "r²SCAN", "starting_structure": "a calculated one from the Alexandria database"}, "ground_state": {"method": "r²SCAN", "program": "our DFT code", "energy_above_hull_meV_per_atom": 59, "magnetic_order": "antiferromagnetic"}, "notes_on_the_results": {"notes": ["The density has maxima away from the nuclei, whose 0.75 electrons per formula unit belong to no atom.", "Some are so faint that a small change of the density could remove them. Sc has +0.84 e with them and about +0.72 without, so its charge is not settled.", "The basins leave out 3% of the cell, where the density is under 0.001 electrons per bohr³ or belongs to no atom.", "The remaining notes are on the crystal's structure and ground state.", "DFT often gives a metal weak moments that the real one lacks, so this one's may not be real."]}, "run_times": {"this_property": ["Our DFT code, r²SCAN single point with Bader charges (18 atoms, 225 k-points, spin-polarised): 81 s on 16 vCPUs (AMD EPYC)."]}}